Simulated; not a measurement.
{"formula": "CaCuMg14O16", "space_group": "P4/mmm", "property": "effective masses", "method": {"name": "r²SCAN without spin–orbit coupling or phonons, as the bare bands' conductivity masses, averaged over each edge's carriers at 300 K", "program": "The DFT code and BoltzTraP2 26.3.1"}, "notes": ["A carrier's mass is the harmonic mean over directions.", "The distance to the next band is the least at one k-point, among the states within 0.1 eV of the edge.", "The masses are averaged over magnetic domains.", "A density-of-states mass is that of one band with both spins which would hold as many carriers.", "The moments are held in their order, which a real crystal may have lost at 300 K. Another order, even of nearly the same energy, can halve or double a heavy mass.", "The calculated cell is nearly 16 copies of a smaller one. That folds the bands, so the next band can be the same one, brought from another wavevector.", "The remaining notes are on the crystal's structure and ground state.", "r²SCAN can choose the wrong magnetic order, or give one to a crystal that really has none."], "caution": "Some of these results are doubtful; see the notes after them.", "structure": {"cell": {"a": 8.489, "c": 4.276}, "sites": [["Ca", "1a", 0, 0, 0], ["Cu", "1c", 0.5, 0.5, 0], ["Mg", "2f", 0, 0.5, 0], ["Mg", "4j", 0.254, 0.254, 0], ["Mg", "4m", 0.2561, 0, 0.5], ["Mg", "4o", 0.2523, 0.5, 0.5], ["O", "1b", 0, 0, 0.5], ["O", "1d", 0.5, 0.5, 0.5], ["O", "2e", 0, 0.5, 0.5], ["O", "4k", 0.2506, 0.2506, 0.5], ["O", "4l", 0.264, 0, 0], ["O", "4n", 0.251, 0.5, 0]], "relaxed_in": "r²SCAN", "starting_structure": "a calculated one from the Alexandria database"}, "values": {"electron_mass_mₑ": 5.9, "electron_masses_by_direction_mₑ": {"in the ab plane": 9.0, "along c": 3.5}, "electron_density_of_states_mass_mₑ": 3.0, "effective_density_of_conduction_states_at_300_K_per_cm3": 1.3e+20, "distance_to_the_next_conduction_band_of_its_spin_eV": 3.18, "distance_to_the_conduction_bottom_of_the_other_spin_eV": 3.14, "hole_mass_mₑ": 6.8, "hole_masses_by_direction_mₑ": {"in the ab plane": 33, "along c": 2.6}, "hole_density_of_states_mass_mₑ": 4.8, "effective_density_of_valence_states_at_300_K_per_cm3": 2.7e+20, "distance_to_the_next_valence_band_of_its_spin_eV": 1.47, "distance_to_the_valence_top_of_the_other_spin_eV": 0.42}, "ground_state": {"method": "r²SCAN", "program": "dft", "energy_above_hull_meV_per_atom": 55, "magnetic_order": "ferromagnetic"}, "notes_on_the_results": {"notes": ["The gap of these bands, 0.13 eV, is well under HSE06's, 2.44, but HSE06 can overstate the gaps of such compounds, so either may be the nearer.", "The remaining notes are on the crystal's structure and ground state.", "Another structure of this formula, one from the Materials Project in space group Pmmm, lies 6 meV per atom below the crystal.", "The gap depends on the magnetic order: on the k-points of the final runs in r²SCAN, an order with opposed spins at +10.0 meV per Cu has a gap about 0.4 eV wider than the given order's.", "A distortion to a lower symmetry strains the crystal by up to 0.5% and shifts atoms by up to 0.05 Å, which is averaged out in the structure that is given.", "Without a U, the gap in r²SCAN of a compound with moments on an open d shell can be several times too narrow."], "on_the_method": {"known_error": "We have no test on magnets or on bands as narrow as its electrons' and holes', whose masses depend strongly on the functional, and whose real carriers often hop as small polarons."}}, "run_times": {"this_property": ["r²SCAN single point with band energies, 4 runs (32 atoms, 108 k-points, spin-polarised): from 51 s (bands at 45 k-points) to 2.6 min (bands at 264 k-points) on 16 vCPUs, summing to 7.1 min.", "BoltzTraP2, band interpolation and Boltzmann transport (32 atoms, 3 bands, 269 irreducible k-points): 3 s on 4 vCPUs (AMD EPYC).", "Together these used 1.9 vCPU-hours."]}}